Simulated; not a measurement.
{"material": "amorphous LaPO₄ on 4H-SiC", "family": "amorphous insulators on GaN and silicon carbide", "design": {"channel": "4H-SiC", "host": "La", "guest": "P", "share": 0.5, "nitrogen": 0}, "what": "one cell of amorphous LaPO₄", "formula": "La17O68P17", "method": "Quenched from the melt with the learned potential PET-MAD, which also gave the vibrations, and relaxed with its cell in r²SCAN (our DFT code). The gap with vibrations is from one snapshot, so its difference from the gap at rest is noisy. A gap is at Γ. It passes over one filled level for every 20 anions, and up to as many empty ones that are spread over fewer than ten atoms. The optical permittivity is from r²SCAN in VASP.", "check_against_measurements": {"summary": "Barriers for holes were compared with 18 photoemission values from three groups, mostly of simple oxides on GaN. A change of insulator within one group's values was 0.63 eV off, against 1.03 eV for predicting no change, but among the metal oxides alone it was hardly better than predicting no change. Barriers for electrons failed the same check (1.6 eV off, no better than no change), and oxynitrides, the interface's own dipole and the other properties are unchecked.", "properties": {"barrier for holes": {"bar": "missed, with an error in a change of 0.63 eV, where 0.5 was allowed and predicting no change gives 1.03", "least_change_taken_as_resolved": "0.65 eV"}}, "failed": {"barrier for electrons": "an error in a change of 1.63 eV, against a bar of 0.50 and 1.60 for predicting no change"}}, "known_limit": "Against 12 measured cases on GaN and SiC, ten of this method's conduction edges were within about 0.8 eV, as often high as low. MgO's was about 3 eV too low, and that of an oxide of Al and Ti 1.5 eV too high. So a change in the barrier for electrons between insulators was no better than predicting none.", "caveats": ["By our own rule, a cell is partly crystallised if its cations' strongest Bragg peak is over half a perfect crystal's. Glassy ones have 0.15 to 0.4 of it, and some lie between.", "The hybrid's gaps of these glasses can miss those of real films by about 2 eV either way. Silica's is 9.9 eV against a measured 8.9 (Afanas'ev and Stesmans, 2000), and MgO's barriers on GaN are 2.3 eV for holes and 0.1 for electrons, against a measured 1.2 and 2.8 (Supardan and colleagues, 2019)."], "quench_ps": 13.8, "partly_crystallised": false, "density_g_cm3": 4.122, "optical_permittivity_zz": 2.935, "gap_ev": {"r2scan": 4.784, "hse06": 6.165, "dielectric_dependent_pbe0": 7.751, "dielectric_dependent_pbe0_with_vibrations": 7.621}, "cations": {"La": {"anions_around": 7.235, "median_bond_angstrom": 2.538}, "P": {"anions_around": 4.0, "median_bond_angstrom": 1.538}}, "largest_force_left_ev_angstrom": 0.428, "structure_from_learned_potential": {"lattice_angstrom": [[11.604, 0.0, 0.0], [0.0, 11.604, 0.0], [0.0, 0.0, 11.604]], "sites_fractional": [["O", 0.4882, 0.0759, 0.5722], ["La", 0.2119, 0.3343, 0.1137], ["La", 0.9471, 0.4397, 0.3747], ["O", 0.3198, 0.1828, 0.2421], ["La", 0.3306, 0.8912, 0.8581], ["O", 0.1329, 0.2598, 0.3168], ["O", 0.8446, 0.9171, 0.3445], ["La", 0.6075, 0.3774, 0.0446], ["O", 0.2317, 0.751, 0.7426], ["O", 0.782, 0.0212, 0.5227], ["P", 0.0427, 0.3798, 0.6623], ["O", 0.3672, 0.5169, 0.7642], ["O", 0.8265, 0.4034, 0.016], ["O", 0.6433, 0.9788, 0.3616], ["O", 0.6397, 0.2382, 0.3913], ["P", 0.4433, 0.9162, 0.1008], ["O", 0.4943, 0.4631, 0.2026], ["O", 0.0233, 0.713, 0.7636], ["P", 0.892, 0.9971, 0.609], ["O", 0.7724, 0.527, 0.4414], ["O", 0.5965, 0.0735, 0.8131], ["La", 0.9707, 0.1118, 0.348], ["O", 0.6847, 0.8735, 0.8061], ["O", 0.7156, 0.4166, 0.6197], ["O", 0.6622, 0.586, 0.0699], ["O", 0.1257, 0.8156, 0.2111], ["O", 0.8742, 0.5896, 0.1153], ["O", 0.0879, 0.1748, 0.0664], ["O", 0.2451, 0.5017, 0.0226], ["O", 0.5317, 0.9177, 0.95], ["P", 0.1113, 0.793, 0.7041], ["P", 0.4546, 0.5758, 0.845], ["P", 0.3957, 0.9835, 0.5947], ["O", 0.5995, 0.2148, 0.1858], ["O", 0.3941, 0.6844, 0.8963], ["O", 0.0953, 0.9123, 0.7647], ["O", 0.2553, 0.487, 0.2512], ["P", 0.2503, 0.5484, 0.3687], ["O", 0.1068, 0.7954, 0.5737], ["La", 0.1759, 0.5813, 0.8648], ["O", 0.0067, 0.7993, 0.0256], ["O", 0.2202, 0.276, 0.8418], ["O", 0.9116, 0.2676, 0.4166], ["O", 0.1808, 0.053, 0.3493], ["O", 0.141, 0.9668, 0.0574], ["P", 0.3369, 0.2198, 0.8769], ["La", 0.3158, 0.3624, 0.6203], ["O", 0.9995, 0.0137, 0.5348], ["O", 0.7653, 0.7771, 0.0978], ["P", 0.6355, 0.9719, 0.8821], ["La", 0.3862, 0.6043, 0.1186], ["O", 0.1381, 0.465, 0.7008], ["P", 0.0353, 0.0586, 0.0464], ["P", 0.9291, 0.4735, 0.0595], ["O", 0.3695, 0.9341, 0.4717], ["La", 0.1951, 0.8441, 0.4034], ["O", 0.9464, 0.0244, 0.1366], ["O", 0.3081, 0.0893, 0.8839], ["P", 0.7434, 0.9254, 0.4283], ["P", 0.2324, 0.1772, 0.343], ["O", 0.7758, 0.6189, 0.6486], ["O", 0.2195, 0.7718, 0.0166], ["O", 0.9574, 0.4435, 0.5876], ["O", 0.3024, 0.2032, 0.4513], ["P", 0.1202, 0.8297, 0.0816], ["La", 0.8932, 0.8524, 0.8627], ["O", 0.4684, 0.7949, 0.1428], ["O", 0.8732, 0.8773, 0.6563], ["La", 0.5453, 0.441, 0.3905], ["O", 0.2859, 0.0228, 0.6555], ["P", 0.7688, 0.6558, 0.0491], ["La", 0.6083, 0.2406, 0.6874], ["O", 0.9982, 0.5077, 0.953], ["La", 0.0955, 0.1266, 0.7509], ["La", 0.4816, 0.1061, 0.3596], ["La", 0.8166, 0.4655, 0.8048], ["O", 0.4473, 0.8857, 0.6722], ["O", 0.0007, 0.4208, 0.1551], ["O", 0.4195, 0.2478, 0.7758], ["O", 0.5658, 0.6085, 0.7841], ["La", 0.614, 0.7571, 0.6555], ["O", 0.493, 0.3343, 0.5528], ["O", 0.7378, 0.3688, 0.2502], ["P", 0.72, 0.5357, 0.5616], ["O", 0.8888, 0.0888, 0.7018], ["O", 0.5191, 0.0004, 0.1688], ["O", 0.1104, 0.2788, 0.6043], ["O", 0.9789, 0.3264, 0.7664], ["La", 0.7363, 0.9666, 0.1632], ["O", 0.3385, 0.4888, 0.45], ["O", 0.4779, 0.4996, 0.9505], ["O", 0.5958, 0.583, 0.5378], ["O", 0.9899, 0.0445, 0.9238], ["O", 0.1288, 0.5474, 0.4174], ["O", 0.2942, 0.6739, 0.3469], ["O", 0.7066, 0.8171, 0.4864], ["P", 0.6985, 0.2455, 0.2704], ["O", 0.8049, 0.6601, 0.9211], ["O", 0.736, 0.9993, 0.9643], ["O", 0.7897, 0.1518, 0.2517], ["O", 0.381, 0.265, 0.9921], ["O", 0.6712, 0.3456, 0.8471]]}, "structure_after_r2scan": {"lattice_angstrom": [[12.351, 0.194, 0.084], [0.194, 11.402, 0.104], [0.084, 0.104, 11.38]], "sites_fractional": [["O", 0.4661, 0.0576, 0.5621], ["La", 0.1951, 0.3363, 0.1268], ["La", 0.9931, 0.4521, 0.4049], ["O", 0.292, 0.1686, 0.2465], ["La", 0.306, 0.8732, 0.8288], ["O", 0.1262, 0.2624, 0.3334], ["O", 0.8303, 0.9283, 0.3402], ["La", 0.6283, 0.4159, 0.0511], ["O", 0.2089, 0.7338, 0.7147], ["O", 0.7555, 0.0291, 0.519], ["P", 0.0659, 0.3664, 0.6881], ["O", 0.3684, 0.4894, 0.765], ["O", 0.8368, 0.4151, 0.0321], ["O", 0.6377, 0.9907, 0.3379], ["O", 0.5923, 0.2372, 0.3596], ["P", 0.464, 0.9697, 0.0357], ["O", 0.4916, 0.4838, 0.199], ["O", 0.0148, 0.6973, 0.7595], ["P", 0.8518, 0.0015, 0.6133], ["O", 0.8306, 0.5448, 0.4553], ["O", 0.6106, 0.0795, 0.8049], ["La", 0.9625, 0.1268, 0.3605], ["O", 0.672, 0.8673, 0.8339], ["O", 0.7464, 0.4055, 0.6075], ["O", 0.677, 0.6156, 0.0847], ["O", 0.1366, 0.8067, 0.2107], ["O", 0.8794, 0.6075, 0.1199], ["O", 0.08, 0.1888, 0.0545], ["O", 0.2481, 0.503, 0.0305], ["O", 0.5886, 0.9829, 0.004], ["P", 0.0911, 0.7784, 0.6908], ["P", 0.4403, 0.5704, 0.8322], ["P", 0.3928, 0.9532, 0.5808], ["O", 0.6398, 0.2058, 0.1453], ["O", 0.3632, 0.6722, 0.8772], ["O", 0.0788, 0.8971, 0.7585], ["O", 0.2498, 0.481, 0.2658], ["P", 0.2697, 0.556, 0.3726], ["O", 0.0747, 0.7959, 0.5605], ["La", 0.174, 0.5801, 0.8708], ["O", 0.0103, 0.8053, 0.0327], ["O", 0.2368, 0.1088, 0.8429], ["O", 0.9242, 0.2881, 0.4384], ["O", 0.1636, 0.0503, 0.378], ["O", 0.1319, 0.9751, 0.0673], ["P", 0.3379, 0.1668, 0.8884], ["La", 0.3268, 0.3386, 0.6229], ["O", 0.9604, 0.0199, 0.5482], ["O", 0.7839, 0.8033, 0.0753], ["P", 0.6623, 0.9894, 0.8835], ["La", 0.3762, 0.6136, 0.111], ["O", 0.1639, 0.416, 0.75], ["P", 0.0335, 0.07, 0.0442], ["P", 0.9322, 0.4845, 0.074], ["O", 0.3731, 0.9066, 0.4546], ["La", 0.1982, 0.824, 0.4065], ["O", 0.947, 0.0479, 0.1399], ["O", 0.4085, 0.0473, 0.9335], ["P", 0.7275, 0.9357, 0.4156], ["P", 0.218, 0.17, 0.3568], ["O", 0.7795, 0.6091, 0.6629], ["O", 0.2094, 0.7799, 0.0035], ["O", 0.9984, 0.462, 0.6273], ["O", 0.2945, 0.1973, 0.4574], ["P", 0.1189, 0.834, 0.0815], ["La", 0.8951, 0.8492, 0.8704], ["O", 0.4299, 0.8483, 0.0109], ["O", 0.8365, 0.878, 0.6607], ["La", 0.54, 0.4514, 0.3924], ["O", 0.2819, 0.9796, 0.6396], ["P", 0.7804, 0.673, 0.0492], ["La", 0.6218, 0.2651, 0.7005], ["O", 0.0044, 0.5078, 0.9659], ["La", 0.0603, 0.104, 0.7273], ["La", 0.4588, 0.0914, 0.3546], ["La", 0.8433, 0.4618, 0.8081], ["O", 0.4484, 0.8594, 0.6633], ["O", 0.9967, 0.4339, 0.1769], ["O", 0.4057, 0.2193, 0.7894], ["O", 0.5333, 0.617, 0.7589], ["La", 0.6334, 0.7568, 0.6601], ["O", 0.5016, 0.3393, 0.569], ["O", 0.703, 0.3809, 0.2578], ["P", 0.7508, 0.5318, 0.5564], ["O", 0.8457, 0.0914, 0.7098], ["O", 0.4507, 0.0115, 0.1569], ["O", 0.1182, 0.2723, 0.6064], ["O", 0.9923, 0.3019, 0.7778], ["La", 0.7557, 0.0051, 0.1524], ["O", 0.3446, 0.4864, 0.4582], ["O", 0.4827, 0.5126, 0.9473], ["O", 0.6373, 0.5781, 0.5169], ["O", 0.9919, 0.0443, 0.9222], ["O", 0.163, 0.5969, 0.4314], ["O", 0.3273, 0.6693, 0.3291], ["O", 0.6887, 0.8266, 0.4746], ["P", 0.6829, 0.2498, 0.2639], ["O", 0.8105, 0.6563, 0.9178], ["O", 0.7698, 0.0179, 0.9387], ["O", 0.7827, 0.1711, 0.2873], ["O", 0.3222, 0.2436, 0.9923], ["O", 0.6866, 0.3694, 0.8515]]}, "run_times": ["r²SCAN and HSE06 on the channel's crystal in our DFT code (8 atoms): 8 s on 16 vCPUs (Intel Xeon).", "melt, quench and vibrations of the glass with PET-MAD, 6 runs (102 atoms): 2,076 to 2,611 s each on 4 vCPUs (AMD EPYC).", "r²SCAN relaxation of the glass in our DFT code, 6 runs (102 atoms): 250 to 768 s each on 16 vCPUs (AMD EPYC, Intel Xeon).", "levels of the glass in our DFT code, once with HSE06 and twice with dielectric-dependent PBE0, 6 runs (102 atoms): 249 to 305 s each on 16 vCPUs (AMD EPYC).", "melt and quench of the insulator on the channel with PET-MAD, 10 runs (276 atoms): 1,355 to 2,078 s each on 16 vCPUs (AMD EPYC).", "r²SCAN relaxation of the stack in our DFT code, 10 runs (372 atoms): 256 to 1,063 s each on 16 vCPUs (AMD EPYC, Intel Xeon)."]}